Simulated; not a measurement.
{"formula": "Ru2VGe", "space_group": "Fm-3m", "property": "magnetic moments under pressure", "method": {"name": "r²SCAN, from cells of slightly less and more volume with the shape and atoms relaxed, at 0 K", "program": "dft", "known_error": "In our tests of r²SCAN on three strongly magnetic metals, the net moment's fall with pressure was within 12% of the measured one in two of them, but three times too small in YFe₂, and in 29 crystals whose d ln m/d ln V was 1 or more, another meta-GGA found no magnetic order in half, and typically differed by a factor of two in the rest."}, "notes": ["The remaining notes are on the crystal's structure and ground state.", "r²SCAN can give a metal moments that are too large, or that the real one lacks, and can choose the wrong order."], "caution": "The crystal's structure or ground state is in some doubt; see the notes after the results.", "structure": {"cell": {"a": 5.983}, "sites": [["Ru", "8c", 0.25, 0.25, 0.25], ["V", "4a", 0, 0, 0], ["Ge", "4b", 0.5, 0.5, 0.5]], "relaxed_in": "r²SCAN", "starting_structure": "a calculated one from the Materials Project"}, "values": {"log_moment_slope_with_log_volume": 1.49, "hydrostatic_bulk_modulus_GPa": 257}, "ground_state": {"method": "r²SCAN", "program": "dft", "energy_above_hull_meV_per_atom": 0, "magnetic_order": "ferromagnetic", "kind_of_order_is_decided_in_this_method": false}, "notes_on_the_results": {"notes": ["With 2% less and more volume (steps of 0.02 in ln V), and the shape and atoms relaxed, in the same magnetic order, the pressure changes by +5.39 and −4.90 GPa, which is a bulk modulus of 257 GPa.", "The integral of the spin density's size, which is 0.34 μB per atom, changes by −2.85% when squeezed and by +3.09% when stretched, so d ln m/d ln V is 1.49. The net moment changes by −0.001 and +0.002 μB per formula unit.", "The remaining notes are on the crystal's structure and ground state.", "The magnetic order is undecided, since the lowest states are too close to rank with confidence."]}, "run_times": {"this_property": ["r²SCAN relaxation in a fixed cell, 3 runs (4 atoms, 16×16×16 k-mesh, spin-polarised, 1 step): 6 to 8 s each on 16 vCPUs (AMD EPYC), summing to 21 s."]}}